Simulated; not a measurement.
{"material": "amorphous Ta₀.₈Ti₀.₂O₂.₄ on Si", "family": "amorphous insulators on silicon, germanium and other cubic channels", "design": {"channel": "Si", "host": "Ta", "guest": "Ti", "share": 0.2, "nitrogen": 0}, "what": "one periodic stack of amorphous Ta₀.₈Ti₀.₂O₂.₄ and Si(001), with two interfaces", "formula": "Ta24Ti6O88Si88", "method": "A stack is periodic, with two abrupt interfaces on Si(001), and has no native oxide, interlayer, hydrogen or fixed charge. The insulator has just enough extra anions to take the electrons of the faces' cut bonds. The insulator was melted and quenched between the faces by the learned potential PET-MAD, with every mass set to 25 u, under restraints that keep the channel whole, its back bonds free of anions, the anions apart and the film unpolarised. Then r²SCAN relaxed it for up to about eight steps at one k-point, with the channel's inner planes held, and lined up the two sides by the potentials at their atoms. The insulator's edges are medians over 6 cells of the glass alone, which PET-MAD quenched and r²SCAN relaxed. They are from PBE0 with 1/ε∞ of exact exchange, in one snapshot of PET-MAD's zero-point and 300 K vibrations. The channel's edges are HSE06's at r²SCAN's lattice, with the valence edge raised as spin–orbit coupling raises r²SCAN's. The code is our DFT code, but for the channel's lattice and spin–orbit shift and the glass's ε∞, which are VASP's.", "check_against_measurements": {"summary": "This method failed its check, against internal photoemission from one group on 12 channels and photoemission from seven groups on silicon. Between channels, a change in the insulator's conduction edge over the channel's valence edge was 0.68 eV off (root mean square), where 0.5 was allowed and predicting no change gives 0.70. A change of insulator was 0.69 eV off for electrons, against 0.64, and 0.87 for holes, against 0.92. Without silica, both were about twice as far off as predicting no change. Against internal photoemission, the conduction edges of insulators other than silica lay 0.5 eV too low on silicon, on average, and 0.5 eV too high on germanium. Barriers for holes were 0.7 eV too high on average, and Al₂O₃'s and HfO₂'s on silicon 0.9 to 2.3 eV too high. Nine of the alloy channels weren't compared, SiGe among them. The channel's gap, which the barrier for electrons subtracts, is unchecked, as are the density, the permittivity and the bonds.", "properties": {}}, "caveats": ["The potential feels no long-range field, and it sets where the ions near the interface end up, and so the interface's dipole. Melting eight pairs again in r²SCAN moved their mean barriers by up to 0.7 eV, and the standard errors leave that out.", "A stack has a gap if r²SCAN gives it over 0.3 eV at its one k-point. The others are averaged in, and the mean is unsound if they are the majority.", "By our own rule, a cell is partly crystallised if its cations' strongest Bragg peak is over half a perfect crystal's. Glassy ones have 0.15 to 0.4 of it, and some lie between.", "The hybrid's gaps of these glasses can miss those of real films by about 2 eV either way. Silica's is 9.9 eV against a measured 8.9 (Afanas'ev and Stesmans, 2000)."], "against_photoemission": "This very pair wasn't compared. In the check's Ta₂O₅ on Si, the barrier for holes is 0.53 eV above one group's measured value. This design may miss by another amount.", "this_stack": {"electron_barrier_ev": 0.874, "hole_barrier_ev": 3.441, "r2scan_gap_at_one_k_point_ev": 1.09}, "mean_of_all_stacks": {"electron_barrier_ev": 0.523, "hole_barrier_ev": 3.8, "percent_with_a_gap": 90.0}, "partly_crystallised": false, "strongest_bragg_peak_of_the_cations": 0.264, "mean_atom_of_the_channel_faces": {"bonds_to_insulator_anions": 2.0, "bonds_to_insulator_cations": 0.0, "bonds_along_the_face": 0.0, "share_with_under_four_bonds": 0.0}, "largest_force_left_ev_angstrom": 0.238, "quench_ps": 13.8, "structure_from_learned_potential": {"lattice_angstrom": [[10.88, 0.0, 0.0], [0.0, 10.88, 0.0], [0.0, 0.0, 31.643]], "sites_fractional": [["Si", 0.0197, 0.0225, 0.433], ["Si", 0.2288, 0.2229, 0.4283], ["Si", 0.9738, 0.4685, 0.4381], ["Si", 0.268, 0.7626, 0.4286], ["Si", 0.4816, 0.9589, 0.4291], ["Si", 0.7387, 0.2902, 0.4353], ["Si", 0.525, 0.5355, 0.421], ["Si", 0.7304, 0.7325, 0.4245], ["Si", 0.1159, 0.3696, 0.3899], ["Si", 0.3779, 0.1169, 0.3886], ["Si", 0.1232, 0.8778, 0.3887], ["Si", 0.3706, 0.6297, 0.3828], ["Si", 0.6278, 0.3855, 0.3818], ["Si", 0.8622, 0.1315, 0.3949], ["Si", 0.6237, 0.8714, 0.3828], ["Si", 0.8821, 0.6184, 0.3897], ["Si", 0.9917, 0.2462, 0.3462], ["Si", 0.2503, 0.9981, 0.3442], ["Si", 0.0008, 0.7495, 0.3457], ["Si", 0.2436, 0.4948, 0.3451], ["Si", 0.4991, 0.2487, 0.3448], ["Si", 0.7521, 0.0051, 0.3456], ["Si", 0.4981, 0.7496, 0.3408], ["Si", 0.758, 0.5055, 0.3421], ["Si", 0.125, 0.125, 0.3008], ["Si", 0.375, 0.375, 0.3008], ["Si", 0.125, 0.625, 0.3008], ["Si", 0.375, 0.875, 0.3008], ["Si", 0.625, 0.125, 0.3008], ["Si", 0.875, 0.375, 0.3008], ["Si", 0.625, 0.625, 0.3008], ["Si", 0.875, 0.875, 0.3008], ["Si", 0.0, 0.0, 0.2579], ["Si", 0.25, 0.25, 0.2579], ["Si", 0.0, 0.5, 0.2579], ["Si", 0.25, 0.75, 0.2579], ["Si", 0.5, 0.0, 0.2579], ["Si", 0.75, 0.25, 0.2579], ["Si", 0.5, 0.5, 0.2579], ["Si", 0.75, 0.75, 0.2579], ["Si", 0.125, 0.375, 0.2149], ["Si", 0.375, 0.125, 0.2149], ["Si", 0.125, 0.875, 0.2149], ["Si", 0.375, 0.625, 0.2149], ["Si", 0.625, 0.375, 0.2149], ["Si", 0.875, 0.125, 0.2149], ["Si", 0.625, 0.875, 0.2149], ["Si", 0.875, 0.625, 0.2149], ["Si", 0.0, 0.25, 0.1719], ["Si", 0.25, 0.0, 0.1719], ["Si", 0.0, 0.75, 0.1719], ["Si", 0.25, 0.5, 0.1719], ["Si", 0.5, 0.25, 0.1719], ["Si", 0.75, 0.0, 0.1719], ["Si", 0.5, 0.75, 0.1719], ["Si", 0.75, 0.5, 0.1719], ["Si", 0.125, 0.125, 0.1289], ["Si", 0.375, 0.375, 0.1289], ["Si", 0.125, 0.625, 0.1289], ["Si", 0.375, 0.875, 0.1289], ["Si", 0.625, 0.125, 0.1289], ["Si", 0.875, 0.375, 0.1289], ["Si", 0.625, 0.625, 0.1289], ["Si", 0.875, 0.875, 0.1289], ["Si", 0.0027, 0.9987, 0.0859], ["Si", 0.2473, 0.2508, 0.0851], ["Si", 0.0011, 0.5012, 0.0845], ["Si", 0.2548, 0.7393, 0.0887], ["Si", 0.5009, 0.0049, 0.0878], ["Si", 0.7528, 0.2455, 0.0848], ["Si", 0.5082, 0.4942, 0.085], ["Si", 0.7532, 0.745, 0.0853], ["Si", 0.1267, 0.3792, 0.0406], ["Si", 0.3759, 0.1239, 0.0439], ["Si", 0.1234, 0.8555, 0.0484], ["Si", 0.3809, 0.6224, 0.0448], ["Si", 0.6299, 0.3648, 0.0395], ["Si", 0.884, 0.1274, 0.0411], ["Si", 0.6312, 0.8843, 0.0474], ["Si", 0.8759, 0.6196, 0.0391], ["Si", 0.9864, 0.2725, 0.9966], ["Si", 0.2686, 0.9634, 0.0118], ["Si", 0.9867, 0.7656, 0.9978], ["Si", 0.2802, 0.4811, 0.0001], ["Si", 0.4801, 0.2599, 0.9973], ["Si", 0.7795, 0.9761, 0.0024], ["Si", 0.4829, 0.7811, 0.0093], ["Si", 0.7724, 0.4718, 0.9962], ["O", 0.3715, 0.8648, 0.4428], ["O", 0.3948, 0.9253, 0.5571], ["O", 0.0522, 0.599, 0.7579], ["O", 0.3525, 0.3438, 0.9058], ["O", 0.7412, 0.1602, 0.7853], ["O", 0.6627, 0.301, 0.709], ["O", 0.5825, 0.0683, 0.8831], ["O", 0.7859, 0.8027, 0.4657], ["O", 0.6712, 0.1084, 0.5458], ["O", 0.6269, 0.2723, 0.4707], ["O", 0.8429, 0.6538, 0.7971], ["O", 0.8906, 0.3937, 0.8563], ["O", 0.6367, 0.4842, 0.5655], ["Ta", 0.6091, 0.1861, 0.7493], ["O", 0.5187, 0.8178, 0.7259], ["Ti", 0.0145, 0.9914, 0.8389], ["O", 0.1, 0.8335, 0.7429], ["O", 0.553, 0.9791, 0.4748], ["Ta", 0.4596, 0.3199, 0.4925], ["O", 0.4339, 0.1588, 0.5216], ["O", 0.043, 0.7286, 0.6244], ["O", 0.0439, 0.1508, 0.875], ["O", 0.659, 0.5701, 0.8676], ["O", 0.014, 0.8144, 0.8303], ["Ta", 0.0468, 0.7422, 0.889], ["Ti", 0.1768, 0.5435, 0.7268], ["Ta", 0.5258, 0.0233, 0.5313], ["O", 0.295, 0.1119, 0.9107], ["O", 0.1723, 0.0049, 0.9755], ["O", 0.7064, 0.5314, 0.954], ["O", 0.19, 0.983, 0.8296], ["Ta", 0.8936, 0.7498, 0.649], ["Ta", 0.4305, 0.7402, 0.7688], ["O", 0.9967, 0.0971, 0.7956], ["Ta", 0.2911, 0.5044, 0.8944], ["O", 0.1324, 0.4218, 0.8886], ["O", 0.4177, 0.8528, 0.8167], ["O", 0.2789, 0.9948, 0.6792], ["O", 0.4857, 0.0553, 0.7606], ["Ta", 0.8642, 0.0739, 0.7464], ["O", 0.5146, 0.2076, 0.9507], ["Ti", 0.1623, 0.9748, 0.7215], ["O", 0.1001, 0.5317, 0.5708], ["Ta", 0.7072, 0.9671, 0.8988], ["O", 0.8679, 0.9095, 0.7683], ["O", 0.9143, 0.6372, 0.8794], ["O", 0.2645, 0.6813, 0.5555], ["Ta", 0.7461, 0.0143, 0.5928], ["O", 0.0513, 0.2101, 0.9552], ["Ti", 0.6876, 0.6287, 0.58], ["O", 0.1568, 0.5649, 0.6709], ["Ta", 0.5321, 0.439, 0.8149], ["O", 0.3192, 0.9027, 0.7483], ["O", 0.8214, 0.9023, 0.634], ["Ta", 0.4371, 0.9743, 0.7035], ["O", 0.5014, 0.1412, 0.6894], ["O", 0.661, 0.8011, 0.8978], ["O", 0.7218, 0.0637, 0.7144], ["O", 0.5506, 0.3244, 0.8618], ["Ta", 0.097, 0.2432, 0.7589], ["O", 0.425, 0.3986, 0.541], ["O", 0.3068, 0.6395, 0.746], ["O", 0.8818, 0.872, 0.9903], ["O", 0.5245, 0.6097, 0.7886], ["Ta", 0.3382, 0.0085, 0.8033], ["O", 0.0413, 0.5167, 0.4808], ["Ta", 0.4346, 0.8238, 0.6043], ["O", 0.9715, 0.9545, 0.4755], ["O", 0.4965, 0.9126, 0.6503], ["O", 0.8789, 0.3715, 0.9815], ["O", 0.6109, 0.9153, 0.58], ["Ta", 0.8071, 0.5378, 0.8386], ["O", 0.2452, 0.5338, 0.9545], ["O", 0.2986, 0.7572, 0.6308], ["O", 0.3762, 0.8747, 0.9916], ["O", 0.9391, 0.2465, 0.7379], ["Ta", 0.9579, 0.7545, 0.7652], ["O", 0.1262, 0.1242, 0.4461], ["O", 0.7053, 0.4421, 0.8025], ["O", 0.4684, 0.4702, 0.4622], ["O", 0.6245, 0.635, 0.4399], ["O", 0.8719, 0.9724, 0.5537], ["Ta", 0.6011, 0.2548, 0.6535], ["O", 0.0346, 0.7303, 0.9506], ["O", 0.2206, 0.6889, 0.4698], ["O", 0.0727, 0.9268, 0.8999], ["Ta", 0.6064, 0.6417, 0.9214], ["O", 0.503, 0.3151, 0.7758], ["Ta", 0.8838, 0.8427, 0.5135], ["O", 0.8931, 0.733, 0.7076], ["O", 0.0252, 0.7529, 0.5255], ["O", 0.1902, 0.66, 0.8794], ["O", 0.5327, 0.6872, 0.5942], ["O", 0.5954, 0.4247, 0.6434], ["Ti", 0.037, 0.3194, 0.8615], ["O", 0.4783, 0.2592, 0.61], ["O", 0.3948, 0.1363, 0.8374], ["O", 0.3046, 0.2859, 0.4671], ["Ta", 0.4538, 0.2081, 0.8916], ["O", 0.4494, 0.5922, 0.9131], ["O", 0.7265, 0.1566, 0.6275], ["Ti", 0.4848, 0.4263, 0.5972], ["O", 0.8461, 0.9865, 0.8667], ["O", 0.7305, 0.0165, 0.9552], ["Ta", 0.1365, 0.0803, 0.9235], ["O", 0.7884, 0.6313, 0.6279], ["O", 0.1791, 0.3715, 0.7312], ["Ta", 0.2037, 0.6089, 0.6137], ["O", 0.1065, 0.3245, 0.81], ["O", 0.8562, 0.3776, 0.4506], ["O", 0.7794, 0.7311, 0.5447], ["O", 0.3402, 0.5024, 0.6147], ["O", 0.3812, 0.3716, 0.9939], ["O", 0.5657, 0.7338, 0.9705], ["Ta", 0.138, 0.6254, 0.52], ["O", 0.0125, 0.0409, 0.7097], ["O", 0.3745, 0.4913, 0.8406], ["O", 0.219, 0.109, 0.758]]}, "structure_after_r2scan": {"lattice_angstrom": [[10.88, 0.0, 0.0], [0.0, 10.88, 0.0], [0.0, 0.0, 31.643]], "sites_fractional": [["Si", 0.0263, 0.0246, 0.4297], ["Si", 0.2347, 0.223, 0.4277], ["Si", 0.9759, 0.4643, 0.4364], ["Si", 0.2634, 0.7641, 0.4277], ["Si", 0.4804, 0.9541, 0.4268], ["Si", 0.7434, 0.2866, 0.4323], ["Si", 0.5269, 0.5346, 0.4234], ["Si", 0.7313, 0.7322, 0.4234], ["Si", 0.1197, 0.3687, 0.3896], ["Si", 0.3811, 0.1166, 0.3881], ["Si", 0.1241, 0.8783, 0.3864], ["Si", 0.3701, 0.6264, 0.3849], ["Si", 0.6271, 0.3867, 0.3819], ["Si", 0.8638, 0.1292, 0.3939], ["Si", 0.6234, 0.8679, 0.3812], ["Si", 0.8833, 0.6173, 0.39], ["Si", 0.9929, 0.2464, 0.3457], ["Si", 0.2523, 0.9989, 0.3433], ["Si", 0.9999, 0.7486, 0.345], ["Si", 0.2446, 0.4953, 0.3449], ["Si", 0.5, 0.2493, 0.3443], ["Si", 0.7517, 0.0039, 0.3449], ["Si", 0.4951, 0.7457, 0.3409], ["Si", 0.7579, 0.5059, 0.342], ["Si", 0.125, 0.125, 0.3008], ["Si", 0.375, 0.375, 0.3008], ["Si", 0.125, 0.625, 0.3008], ["Si", 0.375, 0.875, 0.3008], ["Si", 0.625, 0.125, 0.3008], ["Si", 0.875, 0.375, 0.3008], ["Si", 0.625, 0.625, 0.3008], ["Si", 0.875, 0.875, 0.3008], ["Si", 0.0, 0.0, 0.2579], ["Si", 0.25, 0.25, 0.2579], ["Si", 0.0, 0.5, 0.2579], ["Si", 0.25, 0.75, 0.2579], ["Si", 0.5, 0.0, 0.2579], ["Si", 0.75, 0.25, 0.2579], ["Si", 0.5, 0.5, 0.2579], ["Si", 0.75, 0.75, 0.2579], ["Si", 0.125, 0.375, 0.2149], ["Si", 0.375, 0.125, 0.2149], ["Si", 0.125, 0.875, 0.2149], ["Si", 0.375, 0.625, 0.2149], ["Si", 0.625, 0.375, 0.2149], ["Si", 0.875, 0.125, 0.2149], ["Si", 0.625, 0.875, 0.2149], ["Si", 0.875, 0.625, 0.2149], ["Si", 0.0, 0.25, 0.1719], ["Si", 0.25, 0.0, 0.1719], ["Si", 0.0, 0.75, 0.1719], ["Si", 0.25, 0.5, 0.1719], ["Si", 0.5, 0.25, 0.1719], ["Si", 0.75, 0.0, 0.1719], ["Si", 0.5, 0.75, 0.1719], ["Si", 0.75, 0.5, 0.1719], ["Si", 0.125, 0.125, 0.1289], ["Si", 0.375, 0.375, 0.1289], ["Si", 0.125, 0.625, 0.1289], ["Si", 0.375, 0.875, 0.1289], ["Si", 0.625, 0.125, 0.1289], ["Si", 0.875, 0.375, 0.1289], ["Si", 0.625, 0.625, 0.1289], ["Si", 0.875, 0.875, 0.1289], ["Si", 0.0014, 0.0, 0.0856], ["Si", 0.2456, 0.2519, 0.0849], ["Si", 0.9972, 0.5051, 0.0848], ["Si", 0.2488, 0.746, 0.0882], ["Si", 0.4963, 0.0091, 0.0875], ["Si", 0.7484, 0.2498, 0.0852], ["Si", 0.5057, 0.497, 0.0856], ["Si", 0.7515, 0.7478, 0.0853], ["Si", 0.1234, 0.3837, 0.0417], ["Si", 0.3698, 0.1254, 0.0417], ["Si", 0.1212, 0.862, 0.0451], ["Si", 0.378, 0.6271, 0.0465], ["Si", 0.6269, 0.3714, 0.0393], ["Si", 0.8787, 0.1304, 0.0424], ["Si", 0.6288, 0.8885, 0.0483], ["Si", 0.8719, 0.6232, 0.0379], ["Si", 0.9807, 0.2767, 1.0], ["Si", 0.2693, 0.9626, 0.0066], ["Si", 0.9784, 0.7716, 0.9965], ["Si", 0.2743, 0.491, 0.0023], ["Si", 0.4728, 0.2712, 0.999], ["Si", 0.773, 0.9824, 0.003], ["Si", 0.4844, 0.7808, 0.0111], ["Si", 0.7692, 0.475, 0.9947], ["O", 0.3674, 0.8655, 0.4421], ["O", 0.4219, 0.9039, 0.5538], ["O", 0.0481, 0.6421, 0.7517], ["O", 0.3451, 0.3729, 0.9073], ["O", 0.705, 0.175, 0.7782], ["O", 0.6302, 0.3459, 0.7109], ["O", 0.5635, 0.0853, 0.8859], ["O", 0.7913, 0.8078, 0.4626], ["O", 0.6971, 0.0936, 0.5338], ["O", 0.6321, 0.266, 0.4683], ["O", 0.8301, 0.6835, 0.7898], ["O", 0.893, 0.4274, 0.8443], ["O", 0.6262, 0.5187, 0.5606], ["Ta", 0.5661, 0.241, 0.7518], ["O", 0.5117, 0.8548, 0.7331], ["Ti", 0.9886, 0.0152, 0.84], ["O", 0.0776, 0.8769, 0.734], ["O", 0.5587, 0.9687, 0.4712], ["Ta", 0.4696, 0.3113, 0.4914], ["O", 0.4451, 0.1462, 0.5199], ["O", 0.069, 0.7422, 0.6219], ["O", 0.0185, 0.1757, 0.8784], ["O", 0.6473, 0.5808, 0.8649], ["O", 0.9959, 0.8471, 0.8252], ["Ta", 0.0276, 0.7642, 0.887], ["Ti", 0.1753, 0.5721, 0.7255], ["Ta", 0.5418, 0.015, 0.528], ["O", 0.281, 0.1486, 0.9111], ["O", 0.1842, 0.9918, 0.9657], ["O", 0.7069, 0.5316, 0.951], ["O", 0.1721, 0.0224, 0.8372], ["Ta", 0.9135, 0.7614, 0.6415], ["Ta", 0.417, 0.7727, 0.7735], ["O", 0.972, 0.1156, 0.796], ["Ta", 0.2743, 0.5285, 0.8978], ["O", 0.1201, 0.4396, 0.8898], ["O", 0.3953, 0.8849, 0.8204], ["O", 0.2757, 0.0362, 0.6817], ["O", 0.4573, 0.0968, 0.7638], ["Ta", 0.8459, 0.1216, 0.743], ["O", 0.5077, 0.225, 0.9514], ["Ti", 0.158, 0.0157, 0.7225], ["O", 0.1169, 0.5287, 0.5717], ["Ta", 0.688, 0.9818, 0.9], ["O", 0.8481, 0.9453, 0.7526], ["O", 0.8908, 0.6677, 0.874], ["O", 0.2579, 0.6913, 0.5522], ["Ta", 0.7699, 0.0344, 0.5869], ["O", 0.0507, 0.2066, 0.9606], ["Ti", 0.6979, 0.6527, 0.5783], ["O", 0.1794, 0.5822, 0.6691], ["Ta", 0.5198, 0.4787, 0.8223], ["O", 0.3022, 0.9319, 0.751], ["O", 0.8421, 0.9127, 0.6267], ["Ta", 0.4296, 0.0038, 0.7084], ["O", 0.5171, 0.1595, 0.6953], ["O", 0.6454, 0.8139, 0.8999], ["O", 0.7578, 0.1459, 0.6948], ["O", 0.5411, 0.3512, 0.864], ["Ta", 0.0796, 0.2692, 0.7575], ["O", 0.4498, 0.3735, 0.544], ["O", 0.3022, 0.6653, 0.7483], ["O", 0.8745, 0.879, 0.9895], ["O", 0.515, 0.6511, 0.7958], ["Ta", 0.316, 0.0415, 0.8073], ["O", 0.0429, 0.5078, 0.4803], ["Ta", 0.461, 0.845, 0.6087], ["O", 0.9847, 0.9511, 0.4721], ["O", 0.4909, 0.9432, 0.6563], ["O", 0.8762, 0.3732, 0.981], ["O", 0.6131, 0.9616, 0.5885], ["Ta", 0.7954, 0.5637, 0.8309], ["O", 0.2361, 0.5525, 0.9574], ["O", 0.3203, 0.7669, 0.6268], ["O", 0.3809, 0.8725, 0.99], ["O", 0.9132, 0.2964, 0.7497], ["Ta", 0.9385, 0.7883, 0.7565], ["O", 0.1303, 0.1257, 0.4448], ["O", 0.6869, 0.4695, 0.7974], ["O", 0.4746, 0.4689, 0.4657], ["O", 0.6269, 0.6356, 0.4409], ["O", 0.9015, 0.9844, 0.5499], ["Ta", 0.6394, 0.2632, 0.6551], ["O", 0.0176, 0.7388, 0.9476], ["O", 0.2066, 0.6949, 0.4688], ["O", 0.044, 0.9435, 0.8993], ["Ta", 0.6029, 0.6503, 0.9222], ["O", 0.4709, 0.3623, 0.7803], ["Ta", 0.8884, 0.8542, 0.5101], ["O", 0.8867, 0.7474, 0.7001], ["O", 0.004, 0.7362, 0.5257], ["O", 0.172, 0.681, 0.8789], ["O", 0.5712, 0.7156, 0.6096], ["O", 0.6509, 0.4229, 0.6344], ["Ti", 0.0285, 0.3391, 0.8595], ["O", 0.5024, 0.2633, 0.6183], ["O", 0.3849, 0.1665, 0.8394], ["O", 0.3114, 0.2824, 0.4673], ["Ta", 0.4422, 0.2323, 0.894], ["O", 0.4432, 0.6104, 0.9142], ["O", 0.7575, 0.1817, 0.616], ["Ti", 0.5103, 0.4274, 0.5964], ["O", 0.8218, 0.0054, 0.8656], ["O", 0.7213, 0.0263, 0.9562], ["Ta", 0.1261, 0.0952, 0.9223], ["O", 0.8268, 0.6357, 0.6159], ["O", 0.1594, 0.4002, 0.7315], ["Ta", 0.2255, 0.6182, 0.6099], ["O", 0.116, 0.3268, 0.8123], ["O", 0.8583, 0.3739, 0.4493], ["O", 0.7549, 0.7764, 0.5435], ["O", 0.3697, 0.5163, 0.6115], ["O", 0.3741, 0.3825, 0.993], ["O", 0.5732, 0.7255, 0.9747], ["Ta", 0.131, 0.6225, 0.5188], ["O", 0.0252, 0.1236, 0.7156], ["O", 0.3595, 0.5235, 0.8431], ["O", 0.2107, 0.1373, 0.7635]]}, "definitions": "The barrier for holes is the channel's valence edge less the insulator's, and that for electrons is the insulator's conduction edge less the channel's. By our own rule, the glass's valence edge passes over one filled level for every 20 anions, which in oxides usually puts it 0.2 to 0.7 eV under the highest, and with nitrogen can put it further. Its conduction edge passes over up to as many empty levels that are spread over fewer than ten atoms.", "run_times": ["r²SCAN and HSE06 on the channel's crystal in our DFT code (8 atoms): 26 s on 16 vCPUs (Intel Xeon).", "melt, quench and vibrations of the glass with PET-MAD, 6 runs (102 atoms): 1,696 to 1,771 s each on 4 vCPUs (AMD EPYC).", "r²SCAN relaxation of the glass in our DFT code, 6 runs (102 atoms): 335 to 1,285 s each on 16 vCPUs (AMD EPYC, Intel Xeon).", "levels of the glass in our DFT code, once with HSE06 and twice with dielectric-dependent PBE0, 6 runs (102 atoms): 290 to 463 s each on 16 vCPUs (AMD EPYC, Intel Xeon).", "melt and quench of the insulator on the channel with PET-MAD, 10 runs (206 atoms): 514 to 910 s each on 16 vCPUs (AMD EPYC, Intel Xeon).", "r²SCAN relaxation of the stack in our DFT code, 10 runs (206 atoms): 145 to 740 s each on 16 vCPUs (AMD EPYC, Intel Xeon)."]}